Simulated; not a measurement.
{"formula": "Bi7Ti4TaO21", "space_group": "C2", "property": "electric field gradients and quadrupole couplings", "method": {"name": "r²SCAN", "program": "dft", "known_error": "In our tests on 74 crystals, 83 quadrupole couplings of various elements lay typically 10% from the measured ones, and within 25% four times in five, though small ones can be far off."}, "notes": ["The gradients are for atoms at rest. Vzz is the tensor's principal value of largest size. A coupling is the size of eQVzz/h, for the isotope's tabulated quadrupole moment Q (Stone, IAEA, INDC(NDS)-0833, 2021, and for Bi arXiv:2503.19488). A site's number counts its element's sites in the structure's order. The gradients are calculated with harder PAW data than usual, which can change the gradients at elements other than Bi by about a tenth.", "Spin–orbit coupling is left out, which can move the gradients at and beside Bi and Ta. In our tests it moved some heavy elements' by next to nothing, and Bi's in Bi₂Se₃ by over half.", "The remaining notes are on the crystal's structure and ground state.", "With spin–orbit coupling a gap in r²SCAN is usually too narrow, so it needn't be nearer the real one than the gap without."], "caution": "Some of these results are doubtful; see the notes after them.", "structure": {"cell": {"a": 58.664, "b": 5.464, "c": 5.41, "beta": 95.18}, "sites": [["Bi", "4c", 0.0375, 0, 0.037], ["Bi", "4c", 0.0375, 0.4999, 0.5365], ["Bi", "4c", 0.1199, 0.018, 0.1403], ["Bi", "4c", 0.1197, 0.5211, 0.5939], ["Bi", "4c", 0.1636, 0.021, 0.6825], ["Bi", "4c", 0.1635, 0.5167, 0.1361], ["Bi", "4c", 0.2498, 0.0033, 0.7419], ["Ti", "2a", 0, 0.4553, 0], ["Ti", "2b", 0, 0.9553, 0.5], ["Ti", "4c", 0.0725, 0.4498, 0.0695], ["Ti", "4c", 0.0724, 0.9497, 0.5726], ["Ti", "4c", 0.2119, 0.4516, 0.7147], ["Ta", "4c", 0.2125, 0.948, 0.2142], ["O", "4c", 0.0053, 0.1699, 0.2504], ["O", "4c", 0.0053, 0.67, 0.2599], ["O", "4c", 0.0331, 0.4053, 0.9616], ["O", "4c", 0.0331, 0.9054, 0.6032], ["O", "4c", 0.0624, 0.2025, 0.3346], ["O", "4c", 0.0624, 0.7024, 0.2877], ["O", "4c", 0.0699, 0.1388, 0.8632], ["O", "4c", 0.0699, 0.6388, 0.7737], ["O", "4c", 0.1021, 0.4432, 0.1576], ["O", "4c", 0.1021, 0.9409, 0.5425], ["O", "4c", 0.1417, 0.2429, 0.8997], ["O", "4c", 0.1417, 0.2438, 0.3997], ["O", "4c", 0.1417, 0.7427, 0.8776], ["O", "4c", 0.1416, 0.744, 0.3779], ["O", "4c", 0.1812, 0.9424, 0.1192], ["O", "4c", 0.1821, 0.4369, 0.7471], ["O", "4c", 0.2133, 0.1368, 0.5151], ["O", "4c", 0.2131, 0.6344, 0.4169], ["O", "4c", 0.2217, 0.2109, 1.0027], ["O", "4c", 0.2214, 0.7101, 0.9425], ["O", "4c", 0.2495, 0.9089, 0.3241]], "relaxed_in": "r²SCAN", "starting_structure": "a guess, made by putting other elements into another crystal's structure, and relaxing or resizing it with learned potentials"}, "values": {"sites": {"Bi1": {"Vzz_1e21_V_per_m2": -23.7, "asymmetry": 0.36, "Vzz_axis": "at 27° to its shortest bond (to O)", "isotope": "209Bi", "quadrupole_coupling_size_MHz": 242, "highest_NQR_line_MHz": 39.8}, "Bi2": {"Vzz_1e21_V_per_m2": -23.6, "asymmetry": 0.36, "Vzz_axis": "at 27° to its shortest bond (to O)", "isotope": "209Bi", "quadrupole_coupling_size_MHz": 241, "highest_NQR_line_MHz": 39.8}, "Bi3": {"Vzz_1e21_V_per_m2": -40.2, "asymmetry": 0.46, "Vzz_axis": "at 20° to its shortest bond (to O)", "isotope": "209Bi", "quadrupole_coupling_size_MHz": 410, "highest_NQR_line_MHz": 67.1}, "Bi4": {"Vzz_1e21_V_per_m2": -42.4, "asymmetry": 0.43, "Vzz_axis": "at 18° to its shortest bond (to O)", "isotope": "209Bi", "quadrupole_coupling_size_MHz": 433, "highest_NQR_line_MHz": 71.1}, "Bi5": {"Vzz_1e21_V_per_m2": -41.7, "asymmetry": 0.4, "Vzz_axis": "at 18° to its shortest bond (to O)", "isotope": "209Bi", "quadrupole_coupling_size_MHz": 426, "highest_NQR_line_MHz": 70.0}, "Bi6": {"Vzz_1e21_V_per_m2": -40.3, "asymmetry": 0.45, "Vzz_axis": "at 18° to its shortest bond (to O)", "isotope": "209Bi", "quadrupole_coupling_size_MHz": 411, "highest_NQR_line_MHz": 67.4}, "Bi7": {"Vzz_1e21_V_per_m2": 25.7, "asymmetry": 0.89, "Vzz_axis": "at 89° to its shortest bond (to O)", "isotope": "209Bi", "quadrupole_coupling_size_MHz": 262, "highest_NQR_line_MHz": 40.8}, "Ti1": {"Vzz_1e21_V_per_m2": -2.5, "asymmetry": 0.57, "isotope": "49Ti", "quadrupole_coupling_size_MHz": 14.9, "highest_NQR_line_MHz": 3.09}, "Ti2": {"Vzz_1e21_V_per_m2": -2.54, "asymmetry": 0.6, "isotope": "49Ti", "quadrupole_coupling_size_MHz": 15.2, "highest_NQR_line_MHz": 3.13}, "Ti3": {"Vzz_1e21_V_per_m2": 2.25, "asymmetry": 0.74, "isotope": "49Ti", "quadrupole_coupling_size_MHz": 13.5, "highest_NQR_line_MHz": 2.72}, "Ti4": {"Vzz_1e21_V_per_m2": 2.35, "asymmetry": 0.7, "isotope": "49Ti", "quadrupole_coupling_size_MHz": 14.0, "highest_NQR_line_MHz": 2.85}, "Ti5": {"Vzz_1e21_V_per_m2": 2.31, "asymmetry": 0.55, "isotope": "49Ti", "quadrupole_coupling_size_MHz": 13.8, "highest_NQR_line_MHz": 2.86}, "Ta": {"Vzz_1e21_V_per_m2": 9.35, "asymmetry": 0.31, "isotope": "181Ta", "quadrupole_coupling_size_MHz": 717, "highest_NQR_line_MHz": 152}, "O1": {"Vzz_1e21_V_per_m2": 1.3, "asymmetry": 0.92, "isotope": "17O", "quadrupole_coupling_size_MHz": 0.807, "highest_NQR_line_MHz": 0.216}, "O2": {"Vzz_1e21_V_per_m2": 1.3, "asymmetry": 0.92, "isotope": "17O", "quadrupole_coupling_size_MHz": 0.806, "highest_NQR_line_MHz": 0.216}, "O3": {"Vzz_1e21_V_per_m2": 2.82, "asymmetry": 0.56, "isotope": "17O", "quadrupole_coupling_size_MHz": 1.75, "highest_NQR_line_MHz": 0.497}, "O4": {"Vzz_1e21_V_per_m2": 2.8, "asymmetry": 0.57, "isotope": "17O", "quadrupole_coupling_size_MHz": 1.73, "highest_NQR_line_MHz": 0.493}, "O5": {"Vzz_1e21_V_per_m2": -2.17, "asymmetry": 0.19, "isotope": "17O", "quadrupole_coupling_size_MHz": 1.34, "highest_NQR_line_MHz": 0.399}, "O6": {"Vzz_1e21_V_per_m2": -2.19, "asymmetry": 0.2, "isotope": "17O", "quadrupole_coupling_size_MHz": 1.36, "highest_NQR_line_MHz": 0.404}, "O7": {"Vzz_1e21_V_per_m2": -3.09, "asymmetry": 0.18, "isotope": "17O", "quadrupole_coupling_size_MHz": 1.91, "highest_NQR_line_MHz": 0.57}, "O8": {"Vzz_1e21_V_per_m2": -3.08, "asymmetry": 0.19, "isotope": "17O", "quadrupole_coupling_size_MHz": 1.91, "highest_NQR_line_MHz": 0.568}, "O9": {"Vzz_1e21_V_per_m2": -2.44, "asymmetry": 0.49, "isotope": "17O", "quadrupole_coupling_size_MHz": 1.51, "highest_NQR_line_MHz": 0.435}, "O10": {"Vzz_1e21_V_per_m2": -2.45, "asymmetry": 0.54, "isotope": "17O", "quadrupole_coupling_size_MHz": 1.52, "highest_NQR_line_MHz": 0.433}, "O11": {"Vzz_1e21_V_per_m2": -3.31, "asymmetry": 0.72, "isotope": "17O", "quadrupole_coupling_size_MHz": 2.05, "highest_NQR_line_MHz": 0.568}, "O12": {"Vzz_1e21_V_per_m2": -3.17, "asymmetry": 0.81, "isotope": "17O", "quadrupole_coupling_size_MHz": 1.96, "highest_NQR_line_MHz": 0.535}, "O13": {"Vzz_1e21_V_per_m2": -3.06, "asymmetry": 0.84, "isotope": "17O", "quadrupole_coupling_size_MHz": 1.9, "highest_NQR_line_MHz": 0.515}, "O14": {"Vzz_1e21_V_per_m2": -3.22, "asymmetry": 0.79, "isotope": "17O", "quadrupole_coupling_size_MHz": 1.99, "highest_NQR_line_MHz": 0.546}, "O15": {"Vzz_1e21_V_per_m2": -3.0, "asymmetry": 0.41, "isotope": "17O", "quadrupole_coupling_size_MHz": 1.86, "highest_NQR_line_MHz": 0.54}, "O16": {"Vzz_1e21_V_per_m2": -2.23, "asymmetry": 0.66, "isotope": "17O", "quadrupole_coupling_size_MHz": 1.38, "highest_NQR_line_MHz": 0.387}, "O17": {"Vzz_1e21_V_per_m2": -2.31, "asymmetry": 0.33, "isotope": "17O", "quadrupole_coupling_size_MHz": 1.43, "highest_NQR_line_MHz": 0.42}, "O18": {"Vzz_1e21_V_per_m2": -2.5, "asymmetry": 0.59, "isotope": "17O", "quadrupole_coupling_size_MHz": 1.55, "highest_NQR_line_MHz": 0.439}, "O19": {"Vzz_1e21_V_per_m2": -1.6, "asymmetry": 0.84, "isotope": "17O", "quadrupole_coupling_size_MHz": 0.991, "highest_NQR_line_MHz": 0.269}, "O20": {"Vzz_1e21_V_per_m2": 1.9, "asymmetry": 0.69, "isotope": "17O", "quadrupole_coupling_size_MHz": 1.18, "highest_NQR_line_MHz": 0.327}, "O21": {"Vzz_1e21_V_per_m2": 2.94, "asymmetry": 0.3, "isotope": "17O", "quadrupole_coupling_size_MHz": 1.82, "highest_NQR_line_MHz": 0.536}}}, "ground_state": {"method": "r²SCAN", "program": "dft", "energy_above_hull_meV_per_atom": 0, "magnetic_order": "none"}, "notes_on_the_results": {"notes": ["By Löwdin's projections, Bi4's p orbital along the axis of Vzz holds 0.61 electrons, and the two across it 0.50 each on average; Bi5's p orbital along the axis of Vzz holds 0.61 electrons, and the two across it 0.50 each on average; Bi6's p orbital along the axis of Vzz holds 0.61 electrons, and the two across it 0.51 each on average. These counts move charge from anions to cations, so they compare only between sites with like neighbours, and to about 0.03 electron. In our tests an imbalance of under 0.2 electron followed the gradient poorly.", "Where the asymmetry is near 1, Vzz's sign and axis say little.", "The remaining notes are on the crystal's structure and ground state.", "The ground state's band edges weren't searched for again with spin–orbit coupling, so its gap with that may be too wide.", "Without spin–orbit coupling, a wide gap in r²SCAN of an oxide of Bi is typically within about 10% of the measured edge of absorption."]}, "run_times": {"this_property": ["r²SCAN single point with electric field gradients (66 atoms, 49 k-points, 800 eV cutoff): 7.2 min on 16 vCPUs (Intel Xeon).", "r²SCAN single point (66 atoms, 49 k-points): 65 s on 16 vCPUs (AMD EPYC).", "Together these used 2.2 vCPU-hours."]}}